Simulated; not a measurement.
{"formula": "(NO2)AsF6", "space_group": "C2/m", "property": "effective masses", "method": {"name": "r²SCAN+rVV10 without spin–orbit coupling or phonons, as the bare bands' conductivity masses, averaged over each edge's carriers at 300 K", "program": "The DFT code and BoltzTraP2 26.3.1"}, "notes": ["A carrier's mass is the harmonic mean over directions.", "The distance to the next band is the least at one k-point, among the states within 0.1 eV of the edge.", "A density-of-states mass gives the effective density of states at 300 K, and can lie under the conductivity mass where a band isn't parabolic.", "Values are capped at 50 mₑ. A heavier mass is only rough, and the interpolation's noise can make it far too light.", "Coordinates of k are in the reciprocal axes of the conventional cell.", "The remaining notes are on the crystal's structure and ground state.", "In a crystal of molecules, the gap in r²SCAN+rVV10 was typically 35 to 45% narrower than by G₀W₀ in our tests."], "caution": "The crystal's structure or ground state is in some doubt; see the notes after the results.", "values": {"electron_mass_mₑ": 28, "electron_masses_by_direction_mₑ": {"along a": 17, "along b": 21, "normal to the ab plane": "over 50"}, "electron_density_of_states_mass_mₑ": 21, "effective_density_of_conduction_states_at_300_K_per_cm3": 2.5e+21, "conduction_bottom_at": "zone-boundary point k = (0, 1, 0)", "distance_to_the_next_conduction_band_eV": 0.02, "hole_mass_mₑ": 9.1, "hole_masses_by_direction_mₑ": {"along b": 7.1, "at 14° from c": 8.6, "at 14° from the normal to the bc plane": 14}, "hole_density_of_states_mass_mₑ": 13, "effective_density_of_valence_states_at_300_K_per_cm3": 1.2e+21, "valence_top_at": "Γ", "distance_to_the_next_valence_band_eV": 0.03}, "structure": {"cell": {"a": 6.436, "b": 7.062, "c": 5.337, "beta": 98.92}, "sites": [["As", "2a", 0, 0, 0], ["N", "2d", 0, 0.5, 0.5], ["O", "4i", 0.3421, 0, 0.5614], ["F", "4i", 0.2733, 0, 0.0439], ["F", "8j", -0.005, 0.1729, 0.7668]], "relaxed_in": "r²SCAN+rVV10", "starting_structure": "a calculated one from the Materials Project"}, "ground_state": {"method": "r²SCAN+rVV10", "program": "dft", "energy_above_hull_meV_per_atom": 0, "magnetic_order": "none"}, "notes_on_the_results": {"notes": ["Electrons, whose edge lies at the zone-boundary point k = (0, 1, 0): 16.6 mₑ along a, 21.1 along b and 740 normal to the ab plane, with a harmonic mean of 27.5. Their density-of-states mass, with all bands and valleys, is 21.2 mₑ. At the edge's own wavevector, the next band lies 0.12 eV higher. Among the states within 0.1 eV of the edge, that vertical distance falls to about 0.02 eV.", "The remaining notes are on the crystal's structure and ground state.", "The crystal's relaxation moved far from the starting structure."], "on_the_method": {"known_error": "We have no test on crystals of molecules or on bands as narrow as its electrons' and holes', whose masses depend strongly on the functional, and whose real carriers often hop as small polarons."}}, "run_times": {"this_property": ["r²SCAN+rVV10 single point with band energies, 4 runs (10 atoms, 75 k-points): from 6 s (bands at 130 k-points) to 9 s (bands at 320 k-points) on 16 vCPUs (AMD EPYC), summing to 30 s.", "BoltzTraP2, band interpolation and Boltzmann transport (10 atoms, 5 bands, 392 irreducible k-points): 4 s on 4 vCPUs (AMD EPYC).", "Together these used 8.3 vCPU-minutes."]}}